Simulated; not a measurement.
{"material": "Hf₃Si₂ on InGaAs₂(110)", "family": "semiconductors under one contact", "design": {"semiconductor": "InGaAs2", "face": "(110)", "contact": "Hf3Si2"}, "name": "Hf₃Si₂ on InGaAs₂(110)", "semiconductor": "InGaAs2", "semiconductor_face": "(110)", "contact": "Hf3Si2", "contact_structure": "U₃Si₂ type", "contact_space_group": "P4/mbm", "spin": "none, so any magnetic order is left out", "terminating_element": null, "segregated_element": null, "method": "Periodic cells of alternating semiconductor and contact, each with two interfaces and its own orientation of the contact, which takes the strain. The learned potential PET-MAD chose each cell's endings and arrangement. Our DFT code then relaxed all but the semiconductor's middle in r²SCAN (PAW, 480 eV). A barrier joins r²SCAN's Fermi level to the bulk's HSE06 band edges through the electrostatic potential in that middle, with spin–orbit coupling in the valence edge. It and the interface energy are means of the cell's two interfaces. The interface energy is against the bulk semiconductor and the strained contact, whose strain energy is the learned potential's, at the chemical potentials given, which are in the middle of any range that is left free, and against the pure element for any added atoms. That with no reservoir has each cell at the potentials that favour it least, of those that the two crystals allow with the difference between the two mixed elements held as given. A relaxation has settled once its forces are under 0.12 eV/Å and the next step promises under 0.03 eV, or once they are under 0.35 eV/Å and two steps have gained under 0.03 eV.", "check_against_measurements": {"summary": "The calculated electron barriers were compared with 84 published values, for cleanly laid metals and a few silicides on 16 semiconductors, and their difference between two semiconductors under one contact was 0.42 eV off (root mean square), or 0.38 eV without two partly finished cases. Diamond, SiC, GaN and ZnO were then set aside, as their barriers had been 0.6 to 1.2 eV off in separate checks of changing the contact, and on the other eleven it was 0.30 eV off, against 0.58 eV for predicting none, with barriers that were 0.16 eV too low on average, and nearly 0.4 eV on ZnS, ZnTe and CdTe. The difference between two contacts on one III–V crystal was worse than predicting none, and so was that between two nitrides or other such compounds on Si or Ge. On Ge, counting a later comparison, six of the seven contacts that were calculated under 0.35 eV measure 0.49 to 0.60. The ordered alloys, InAs, GaSb, AlSb, AlP, BP, BAs, BeTe, CdSe, the polar faces of CdS, compound contacts on any of these but Si and Ge, hole barriers, interface energies and the effect of changing the face are unchecked.", "properties": {"electron barrier": {"bar": "missed, with an error in a change of 0.42 eV, against a bar of 0.40 and 1.50 for predicting no change, once two partly finished cases are counted", "least_change_taken_as_resolved": "0.45 eV"}}, "failed": {"a barrier's change between two contacts on one III–V crystal": "an error in a change of 0.22 eV, against a bar of 0.40 and 0.17 for predicting no change", "a barrier's change between two nitrides or other such compounds on Si or Ge": "an error in a change of 0.36 eV, against a bar of 0.40 and 0.26 for predicting no change"}}, "notes": ["arsenic's chemical potential is against its layers as r²SCAN relaxed them, which lie much further apart than in grey arsenic", "every interface is clean and at 0 K; the search lets the outer 3 to 4 Å of each crystal mix, which for a reactive metal can take up most or all of the contact, as that may be only 11 Å thick", "the search is short and can miss the lowest arrangement, and the barriers have no image lowering or band bending", "the k-mesh is shifted to leave out the zone's centre, so states at a band's very edge aren't sampled; a negative barrier means that the Fermi level lies in the band, and its size is rough", "VASP supplied the band edges' small steps from the k-mesh to the true extrema, and the spin–orbit shift", "the two mixed elements' chemical potentials differ as the energies of formation of InAs and GaAs do, or as nearly as the contact allows", "InGaAs₂ is an ordered crystal, which stands for the alloy with equal parts"], "caution": "Some of these results are doubtful; see the notes after them.", "electron_barrier_eV": -0.13, "hole_barrier_eV": 0.65, "hse06_band_gap_eV": 0.52, "interface_energy_J_per_m2": 0.82, "interface_energy_with_no_reservoir_J_per_m2": 1.39, "values_are": "means over the cells", "cells_without_a_result": 0, "barrier_standard_error_eV": 0.1, "barrier_standard_error_is": "from these cells' scatter", "chemical_potentials_against_the_elements_eV": {"In": -0.36, "Ga": -0.49, "As": -0.36, "Hf": -0.7, "Si": -1.05}, "cells": [{"contact_face": "(110)", "contact_strains_percent": [3.0, -1.2], "area_angstrom2": 73.8, "formula": "As36Ga18Hf29In16Si16", "electron_barrier_eV": -0.03, "hole_barrier_eV": 0.55, "interface_energy_J_per_m2": 0.96, "rough_electron_barriers_at_the_semiconductors_upper_and_lower_faces_from_the_field_in_its_middle_eV": [0.12, -0.18], "k_mesh": [4, 4, 1], "largest_force_eV_per_angstrom": 0.08, "relaxation_settled": true, "thickest_mixed_layer_angstrom": 0.9, "contact_atoms": 45, "contact_atoms_over_3.6_angstrom_from_the_semiconductors": 24, "structure_from_the_learned_potential": {"lattice_angstrom": [[4.154, 5.92, 0.0], [-8.308, 5.92, 0.0], [-3.079, -0.373, 34.906]], "species": ["Hf", "Si", "Si", "Hf", "Hf", "Hf", "Si", "Si", "Si", "Si", "Hf", "Hf", "Ga", "Hf", "Hf", "Hf", "Hf", "Ga", "As", "As", "Ga", "As", "As", "As", "In", "In", "As", "In", "Ga", "Ga", "Ga", "As", "As", "As", "As", "In", "As", "In", "As", "In", "Ga", "As", "Ga", "As", "Ga", "As", "As", "In", "As", "In", "As", "In", "Ga", "As", "Ga", "As", "Ga", "As", "As", "In", "As", "In", "As", "In", "Ga", "As", "Ga", "As", "Ga", "As", "As", "As", "As", "In", "In", "In", "Ga", "Ga", "Ga", "As", "As", "As", "As", "As", "As", "In", "Hf", "Hf", "Hf", "Hf", "Hf", "Hf", "Hf", "Si", "Si", "Si", "Hf", "Hf", "Si", "Si", "Si", "Hf", "Hf", "Si", "Si", "Hf", "Hf", "Hf", "Hf", "Hf", "Hf", "Hf", "Hf", "Si", "Si"], "cartesian_positions_angstrom": [[-3.731, 4.876, -15.376], [1.096, 3.698, -15.346], [-1.009, 5.169, -15.344], [-4.46, 9.865, -15.32], [-6.549, 6.925, -15.271], [-1.606, 7.873, -15.313], [1.124, 8.183, -15.282], [3.213, 6.652, -15.204], [-4.044, 7.275, -14.221], [-2.073, 10.348, -13.9], [0.986, 6.009, -13.744], [-0.935, 2.986, -13.605], [2.221, 3.741, -12.987], [-2.141, 5.869, -12.934], [0.052, 8.952, -12.766], [-4.139, 11.787, -12.615], [-3.514, 8.76, -12.168], [-4.779, 5.756, -11.963], [2.105, 7.382, -11.594], [-6.476, 7.625, -11.657], [0.128, 5.443, -11.238], [-1.484, 7.552, -11.036], [-4.178, 10.598, -9.847], [-4.19, 4.807, -9.428], [-2.262, 3.016, -9.374], [-6.136, 8.874, -9.316], [-0.002, 4.403, -9.111], [-2.094, 9.17, -9.056], [-4.154, 11.815, -7.376], [-4.118, 5.915, -7.237], [0.004, 5.954, -7.202], [2.072, 7.281, -7.335], [-6.202, 7.246, -7.289], [-2.079, 7.307, -7.238], [-4.154, 4.557, -5.193], [-2.077, 8.88, -5.193], [-4.154, 10.478, -5.193], [-6.231, 8.88, -5.193], [0.0, 4.557, -5.193], [-2.077, 2.96, -5.193], [-4.154, 5.92, -3.116], [-2.077, 7.283, -3.116], [-8.308, 5.92, -3.116], [-6.231, 7.283, -3.116], [0.0, 5.92, -3.116], [2.077, 7.283, -3.116], [-4.154, 4.557, -1.038], [-2.077, 8.88, -1.038], [-4.154, 10.478, -1.038], [-6.231, 8.88, -1.038], [0.0, 4.557, -1.038], [-2.077, 2.96, -1.038], [-4.154, 5.92, 1.038], [-2.077, 7.283, 1.038], [-8.308, 5.92, 1.038], [-6.231, 7.283, 1.038], [0.0, 5.92, 1.038], [2.077, 7.283, 1.038], [-4.154, 4.557, 3.116], [-2.077, 8.88, 3.116], [-4.154, 10.478, 3.116], [-6.231, 8.88, 3.116], [0.0, 4.557, 3.116], [-2.077, 2.96, 3.116], [-4.154, 5.92, 5.193], [-2.077, 7.283, 5.193], [-8.308, 5.92, 5.193], [-6.231, 7.283, 5.193], [0.0, 5.92, 5.193], [2.077, 7.283, 5.193], [0.086, 4.461, 7.196], [-4.118, 4.677, 7.245], [-4.198, 10.391, 7.208], [-1.984, 8.973, 7.275], [-2.083, 2.957, 7.338], [-6.174, 8.589, 7.499], [-5.314, 6.279, 8.869], [-0.202, 5.934, 9.162], [-4.456, 11.591, 9.32], [1.988, 7.219, 9.557], [-1.79, 9.743, 10.024], [-3.39, 6.779, 10.224], [0.144, 3.899, 10.486], [-7.155, 6.863, 11.069], [-4.996, 9.953, 11.097], [0.19, 8.534, 11.284], [-1.786, 5.44, 11.649], [-5.044, 5.496, 12.032], [1.256, 5.688, 12.143], [-1.049, 2.41, 12.166], [-2.958, 8.53, 12.139], [-6.185, 8.527, 12.983], [-4.061, 11.46, 13.114], [-0.872, 7.102, 13.46], [-3.043, 4.011, 13.474], [-6.097, 6.301, 14.649], [-0.551, 4.537, 14.675], [-3.382, 6.549, 14.643], [2.144, 4.8, 14.685], [-4.064, 9.209, 14.669], [0.102, 1.872, 14.69], [-1.349, 9.546, 14.706], [1.558, 7.47, 14.773], [-0.946, 7.016, 15.922], [-3.004, 4.081, 15.93], [-4.055, 11.45, 16.372], [-6.13, 8.515, 16.356], [-3.027, 8.493, 17.138], [-5.078, 5.555, 17.109], [1.13, 5.546, 17.177], [-0.93, 2.587, 17.157], [0.101, 8.492, 17.914], [-1.965, 5.559, 17.943], [-5.126, 9.994, 18.396], [-7.156, 7.032, 18.321]]}, "structure_relaxed_in_r2scan": {"lattice_angstrom": [[4.154, 5.92, 0.0], [-8.308, 5.92, 0.0], [-3.083, -0.366, 34.909]], "species": ["Hf", "Si", "Si", "Hf", "Hf", "Hf", "Si", "Si", "Si", "Si", "Hf", "Hf", "Ga", "Hf", "Hf", "Hf", "Hf", "Ga", "As", "As", "Ga", "As", "As", "As", "In", "In", "As", "In", "Ga", "Ga", "Ga", "As", "As", "As", "As", "In", "As", "In", "As", "In", "Ga", "As", "Ga", "As", "Ga", "As", "As", "In", "As", "In", "As", "In", "Ga", "As", "Ga", "As", "Ga", "As", "As", "In", "As", "In", "As", "In", "Ga", "As", "Ga", "As", "Ga", "As", "As", "As", "As", "In", "In", "In", "Ga", "Ga", "Ga", "As", "As", "As", "As", "As", "As", "In", "Hf", "Hf", "Hf", "Hf", "Hf", "Hf", "Hf", "Si", "Si", "Si", "Hf", "Hf", "Si", "Si", "Si", "Hf", "Hf", "Si", "Si", "Hf", "Hf", "Hf", "Hf", "Hf", "Hf", "Hf", "Hf", "Si", "Si"], "cartesian_positions_angstrom": [[-3.731, 4.867, -15.357], [1.103, 3.7, -15.359], [-1.007, 5.166, -15.339], [-4.489, 9.879, -15.312], [-6.549, 6.931, -15.259], [-1.597, 7.867, -15.331], [1.131, 8.17, -15.279], [3.214, 6.654, -15.23], [-4.006, 7.292, -14.259], [-2.142, 10.28, -13.945], [1.009, 5.991, -13.747], [-0.923, 2.988, -13.611], [2.131, 3.706, -12.989], [-2.127, 5.883, -12.925], [0.025, 8.909, -12.721], [-4.185, 11.765, -12.607], [-3.617, 8.709, -12.136], [-4.853, 5.739, -12.358], [2.101, 7.432, -11.606], [-6.422, 7.59, -11.647], [0.126, 5.44, -11.285], [-1.557, 7.564, -10.993], [-4.206, 10.633, -9.822], [-4.138, 4.824, -9.464], [-2.255, 3.002, -9.348], [-6.122, 8.855, -9.288], [0.017, 4.412, -9.134], [-2.07, 9.235, -9.06], [-4.158, 11.796, -7.385], [-4.1, 5.893, -7.263], [-0.004, 5.965, -7.218], [2.082, 7.272, -7.309], [-6.197, 7.223, -7.264], [-2.084, 7.328, -7.246], [-4.154, 4.557, -5.193], [-2.077, 8.88, -5.193], [-4.154, 10.478, -5.193], [-6.231, 8.88, -5.193], [0.0, 4.557, -5.193], [-2.077, 2.96, -5.193], [-4.154, 5.92, -3.116], [-2.077, 7.283, -3.116], [-8.308, 5.92, -3.116], [-6.231, 7.283, -3.116], [0.0, 5.92, -3.116], [2.077, 7.283, -3.116], [-4.154, 4.557, -1.038], [-2.077, 8.88, -1.038], [-4.154, 10.478, -1.038], [-6.231, 8.88, -1.038], [0.0, 4.557, -1.038], [-2.077, 2.96, -1.038], [-4.154, 5.92, 1.038], [-2.077, 7.283, 1.038], [-8.308, 5.92, 1.038], [-6.231, 7.283, 1.038], [0.0, 5.92, 1.038], [2.077, 7.283, 1.038], [-4.154, 4.557, 3.116], [-2.077, 8.88, 3.116], [-4.154, 10.478, 3.116], [-6.231, 8.88, 3.116], [0.0, 4.557, 3.116], [-2.077, 2.96, 3.116], [-4.154, 5.92, 5.193], [-2.077, 7.283, 5.193], [-8.308, 5.92, 5.193], [-6.231, 7.283, 5.193], [0.0, 5.92, 5.193], [2.077, 7.283, 5.193], [0.095, 4.465, 7.231], [-4.152, 4.678, 7.226], [-4.213, 10.347, 7.15], [-1.995, 8.93, 7.302], [-2.102, 3.0, 7.335], [-6.179, 8.548, 7.534], [-5.299, 6.268, 8.901], [-0.125, 5.908, 9.268], [-4.45, 11.561, 9.262], [2.017, 7.256, 9.56], [-1.795, 9.684, 10.019], [-3.295, 6.787, 10.15], [0.275, 3.739, 10.487], [-7.164, 6.814, 11.046], [-5.005, 9.959, 11.068], [0.168, 8.584, 11.364], [-1.766, 5.4, 11.637], [-5.013, 5.536, 12.036], [1.256, 5.73, 12.068], [-1.07, 2.382, 12.178], [-2.969, 8.523, 12.151], [-6.189, 8.535, 12.969], [-4.049, 11.474, 13.104], [-0.88, 7.072, 13.464], [-3.036, 4.032, 13.501], [-6.1, 6.305, 14.651], [-0.566, 4.55, 14.687], [-3.385, 6.558, 14.639], [2.139, 4.803, 14.67], [-4.068, 9.226, 14.672], [0.101, 1.877, 14.691], [-1.35, 9.551, 14.668], [1.539, 7.473, 14.744], [-0.949, 7.026, 15.918], [-3.009, 4.08, 15.935], [-4.055, 11.462, 16.361], [-6.129, 8.519, 16.339], [-3.022, 8.516, 17.146], [-5.089, 5.545, 17.105], [1.137, 5.555, 17.166], [-0.933, 2.584, 17.149], [0.099, 8.504, 17.931], [-1.965, 5.555, 17.948], [-5.129, 10.002, 18.407], [-7.152, 7.026, 18.307]]}}, {"contact_face": "(100)", "contact_strains_percent": [2.8, -6.7], "area_angstrom2": 98.4, "formula": "As52Ga26Hf59In24Si32", "electron_barrier_eV": -0.23, "hole_barrier_eV": 0.75, "interface_energy_J_per_m2": 0.68, "rough_electron_barriers_at_the_semiconductors_upper_and_lower_faces_from_the_field_in_its_middle_eV": [-0.28, -0.18], "k_mesh": [4, 2, 1], "largest_force_eV_per_angstrom": 0.056, "relaxation_settled": true, "thickest_mixed_layer_angstrom": 2.1, "contact_atoms": 91, "contact_atoms_over_3.6_angstrom_from_the_semiconductors": 59, "structure_from_the_learned_potential": {"lattice_angstrom": [[4.154, 5.92, 0.0], [-12.462, 5.92, 0.0], [-1.494, 3.703, 42.684]], "species": ["Si", "Si", "Si", "Si", "Hf", "Hf", "Hf", "Hf", "Si", "Si", "Si", "Si", "Hf", "Hf", "Hf", "Hf", "Hf", "Hf", "Hf", "Hf", "As", "Ga", "As", "As", "Ga", "Hf", "As", "Ga", "Hf", "As", "In", "In", "As", "In", "As", "In", "As", "Ga", "As", "Ga", "Ga", "Ga", "As", "As", "As", "As", "In", "As", "In", "As", "In", "As", "In", "Ga", "As", "Ga", "As", "Ga", "As", "Ga", "As", "As", "In", "As", "In", "As", "In", "As", "In", "Ga", "As", "Ga", "As", "Ga", "As", "Ga", "As", "As", "In", "As", "In", "As", "In", "As", "In", "Ga", "As", "Ga", "As", "Ga", "As", "Ga", "As", "As", "As", "As", "As", "In", "In", "In", "In", "Ga", "Ga", "Ga", "Ga", "As", "As", "As", "As", "In", "As", "As", "In", "In", "In", "As", "As", "Ga", "Hf", "Ga", "As", "As", "As", "As", "Ga", "Hf", "Hf", "Hf", "Hf", "Hf", "Hf", "Hf", "Hf", "Si", "Si", "Si", "Si", "Hf", "Hf", "Hf", "Hf", "Si", "Si", "Si", "Si", "Hf", "Hf", "Hf", "Hf", "Hf", "Hf", "Hf", "Hf", "Si", "Si", "Si", "Si", "Hf", "Hf", "Hf", "Hf", "Si", "Si", "Si", "Si", "Hf", "Hf", "Hf", "Hf", "Hf", "Hf", "Hf", "Hf", "Si", "Si", "Si", "Si", "Hf", "Hf", "Hf", "Hf", "Si", "Si", "Si", "Si", "Hf", "Hf", "Hf", "Hf", "Hf", "Hf", "Hf", "Hf"], "cartesian_positions_angstrom": [[0.878, 6.814, -15.667], [-1.217, 3.859, -15.657], [-6.419, 8.278, -15.626], [-8.481, 5.337, -15.612], [0.715, 2.162, -14.846], [-4.484, 6.596, -14.772], [-6.516, 3.711, -14.76], [2.814, 5.206, -14.716], [-0.433, 8.009, -14.108], [-9.845, 6.438, -13.948], [-7.666, 9.5, -13.939], [-2.516, 4.964, -13.936], [0.09, 5.189, -13.627], [-5.097, 9.545, -13.6], [-1.96, 2.2, -13.584], [-7.211, 6.665, -13.481], [-9.737, 8.781, -12.588], [-2.43, 7.309, -12.563], [-11.93, 5.89, -12.376], [-4.477, 4.352, -12.299], [0.17, 2.827, -12.176], [-7.099, 4.118, -12.062], [-5.002, 7.153, -12.023], [0.217, 7.46, -11.809], [-9.323, 5.22, -11.308], [1.867, 5.422, -11.045], [-8.272, 7.448, -10.95], [-2.148, 5.46, -10.599], [-6.354, 5.982, -9.947], [-8.358, 11.118, -9.58], [-2.177, 8.393, -9.709], [-1.852, 2.368, -9.704], [-4.173, 4.304, -9.363], [-10.249, 8.876, -9.493], [-0.157, 4.622, -9.329], [-6.487, 9.133, -9.607], [-8.238, 4.31, -9.034], [-4.1, 5.848, -7.303], [-6.221, 7.262, -7.442], [-8.33, 5.925, -7.194], [-0.044, 5.897, -7.217], [-8.332, 11.971, -7.212], [-10.349, 7.362, -7.337], [-2.077, 7.276, -7.294], [-2.14, 1.373, -7.24], [-8.308, 4.557, -5.193], [-6.231, 8.88, -5.193], [-4.154, 4.557, -5.193], [-6.231, 2.96, -5.193], [-8.308, 10.478, -5.193], [-10.385, 8.88, -5.193], [0.0, 4.557, -5.193], [-2.077, 2.96, -5.193], [-8.308, 5.92, -3.116], [-6.231, 7.283, -3.116], [-4.154, 5.92, -3.116], [-2.077, 7.283, -3.116], [-12.462, 5.92, -3.116], [-10.385, 7.283, -3.116], [0.0, 5.92, -3.116], [-2.077, 1.363, -3.116], [-8.308, 4.557, -1.038], [-6.231, 8.88, -1.038], [-4.154, 4.557, -1.038], [-6.231, 2.96, -1.038], [-8.308, 10.478, -1.038], [-10.385, 8.88, -1.038], [0.0, 4.557, -1.038], [-2.077, 2.96, -1.038], [-8.308, 5.92, 1.038], [-6.231, 7.283, 1.038], [-4.154, 5.92, 1.038], [-2.077, 7.283, 1.038], [-12.462, 5.92, 1.038], [-10.385, 7.283, 1.038], [0.0, 5.92, 1.038], [-2.077, 1.363, 1.038], [-8.308, 4.557, 3.116], [-6.231, 8.88, 3.116], [-4.154, 4.557, 3.116], [-2.077, 8.88, 3.116], [-8.308, 10.478, 3.116], [-10.385, 8.88, 3.116], [0.0, 4.557, 3.116], [-2.077, 2.96, 3.116], [-8.308, 5.92, 5.193], [-6.231, 7.283, 5.193], [-4.154, 5.92, 5.193], [-2.077, 7.283, 5.193], [-12.462, 5.92, 5.193], [-10.385, 7.283, 5.193], [0.0, 5.92, 5.193], [-2.077, 1.363, 5.193], [-8.284, 10.432, 7.152], [-0.025, 4.55, 7.28], [-4.138, 4.523, 7.298], [-8.318, 4.552, 7.285], [-10.392, 8.898, 7.25], [-6.223, 8.832, 7.268], [-2.1, 8.853, 7.342], [-2.035, 2.877, 7.354], [-4.155, 6.284, 8.973], [-8.146, 11.679, 9.239], [-8.333, 5.961, 9.32], [-0.06, 5.831, 9.387], [-10.374, 7.361, 9.382], [2.144, 7.069, 9.411], [-6.279, 7.362, 9.512], [-2.072, 7.367, 9.603], [-6.999, 9.734, 10.76], [-8.453, 4.614, 11.432], [-0.039, 4.612, 11.525], [-1.551, 2.399, 11.653], [-10.524, 8.718, 11.706], [-2.166, 8.838, 12.012], [-11.993, 6.402, 12.762], [-8.094, 8.618, 13.07], [-8.11, 6.22, 13.416], [-5.972, 10.322, 13.645], [-0.845, 5.84, 13.753], [-2.812, 2.928, 13.981], [-5.941, 5.56, 14.541], [-3.98, 8.593, 14.543], [1.152, 4.254, 14.678], [-0.822, 1.345, 14.67], [-1.295, 8.693, 14.9], [-10.587, 7.404, 14.919], [-3.378, 5.704, 14.989], [-8.747, 10.385, 15.034], [-8.12, 5.128, 16.067], [-6.079, 8.057, 16.059], [1.164, 6.662, 16.103], [-0.939, 3.731, 16.127], [-6.582, 10.93, 16.336], [-1.41, 6.487, 16.5], [-8.656, 8.004, 16.504], [-3.545, 3.519, 16.594], [-3.364, 8.092, 17.266], [-0.22, 0.757, 17.283], [-5.444, 5.161, 17.292], [1.82, 3.682, 17.344], [-5.312, 9.756, 18.104], [-7.384, 6.81, 18.154], [-2.196, 2.37, 18.186], [-0.117, 5.352, 18.184], [-2.723, 5.209, 18.558], [-7.904, 9.666, 18.503], [-0.655, 8.151, 18.567], [-9.978, 6.669, 18.502], [-0.118, 2.982, 19.625], [-5.315, 7.418, 19.601], [1.962, 5.94, 19.626], [-7.397, 4.447, 19.592], [-2.734, 7.561, 19.981], [-12.059, 6.093, 19.966], [-4.807, 4.603, 19.982], [-9.979, 9.042, 19.974], [-0.76, 5.907, 20.848], [-5.952, 10.345, 20.813], [-2.835, 2.947, 20.848], [-8.028, 7.384, 20.824], [1.205, 4.247, 21.702], [-4.0, 8.693, 21.687], [-0.872, 1.288, 21.7], [-6.076, 5.728, 21.687], [-3.479, 5.872, 22.055], [-8.662, 10.312, 22.049], [-1.4, 8.831, 22.051], [-10.74, 7.35, 22.05], [-0.872, 3.646, 23.155], [-6.072, 8.091, 23.144], [1.205, 6.613, 23.152], [-8.151, 5.134, 23.143], [-1.391, 6.472, 23.5], [-6.59, 10.912, 23.5], [-3.473, 3.506, 23.505], [-8.666, 7.946, 23.504], [1.847, 3.687, 24.373], [-3.352, 8.135, 24.355], [-0.242, 0.717, 24.377], [-5.435, 5.163, 24.36], [-0.111, 5.345, 25.214], [-5.32, 9.794, 25.214], [-2.203, 2.382, 25.236], [-7.399, 6.821, 25.223], [-2.71, 5.202, 25.562], [-7.909, 9.633, 25.589], [-0.632, 8.16, 25.586], [-9.987, 6.679, 25.602], [-0.112, 2.966, 26.653], [-5.3, 7.438, 26.631], [1.949, 5.947, 26.708], [-7.403, 4.448, 26.669]]}, "structure_relaxed_in_r2scan": {"lattice_angstrom": [[4.154, 5.92, 0.0], [-12.462, 5.92, 0.0], [-1.506, 3.718, 42.806]], "species": ["Si", "Si", "Si", "Si", "Hf", "Hf", "Hf", "Hf", "Si", "Si", "Si", "Si", "Hf", "Hf", "Hf", "Hf", "Hf", "Hf", "Hf", "Hf", "As", "Ga", "As", "As", "Ga", "Hf", "As", "Ga", "Hf", "As", "In", "In", "As", "In", "As", "In", "As", "Ga", "As", "Ga", "Ga", "Ga", "As", "As", "As", "As", "In", "As", "In", "As", "In", "As", "In", "Ga", "As", "Ga", "As", "Ga", "As", "Ga", "As", "As", "In", "As", "In", "As", "In", "As", "In", "Ga", "As", "Ga", "As", "Ga", "As", "Ga", "As", "As", "In", "As", "In", "As", "In", "As", "In", "Ga", "As", "Ga", "As", "Ga", "As", "Ga", "As", "As", "As", "As", "As", "In", "In", "In", "In", "Ga", "Ga", "Ga", "Ga", "As", "As", "As", "As", "In", "As", "As", "In", "In", "In", "As", "As", "Ga", "Hf", "Ga", "As", "As", "As", "As", "Ga", "Hf", "Hf", "Hf", "Hf", "Hf", "Hf", "Hf", "Hf", "Si", "Si", "Si", "Si", "Hf", "Hf", "Hf", "Hf", "Si", "Si", "Si", "Si", "Hf", "Hf", "Hf", "Hf", "Hf", "Hf", "Hf", "Hf", "Si", "Si", "Si", "Si", "Hf", "Hf", "Hf", "Hf", "Si", "Si", "Si", "Si", "Hf", "Hf", "Hf", "Hf", "Hf", "Hf", "Hf", "Hf", "Si", "Si", "Si", "Si", "Hf", "Hf", "Hf", "Hf", "Si", "Si", "Si", "Si", "Hf", "Hf", "Hf", "Hf", "Hf", "Hf", "Hf", "Hf"], "cartesian_positions_angstrom": [[0.87, 6.765, -15.737], [-1.213, 3.846, -15.757], [-6.42, 8.275, -15.714], [-8.469, 5.322, -15.699], [0.724, 2.132, -14.929], [-4.472, 6.581, -14.872], [-6.509, 3.699, -14.848], [2.827, 5.189, -14.78], [-0.446, 8.011, -14.188], [-9.804, 6.433, -14.036], [-7.675, 9.462, -14.029], [-2.514, 4.942, -14.042], [0.065, 5.134, -13.649], [-5.1, 9.524, -13.65], [-1.968, 2.191, -13.701], [-7.191, 6.651, -13.531], [-9.773, 8.763, -12.636], [-2.422, 7.301, -12.616], [-11.814, 5.802, -12.467], [-4.433, 4.38, -12.357], [0.123, 2.702, -12.214], [-7.08, 4.126, -12.13], [-5.009, 7.184, -12.078], [0.236, 7.477, -11.902], [-9.276, 5.156, -11.277], [1.902, 5.487, -11.123], [-8.28, 7.433, -11.008], [-2.162, 5.523, -10.572], [-6.395, 5.899, -10.086], [-8.39, 11.094, -9.598], [-2.215, 8.363, -9.741], [-1.846, 2.291, -9.624], [-4.176, 4.336, -9.404], [-10.31, 8.867, -9.578], [-0.17, 4.647, -9.351], [-6.535, 9.099, -9.492], [-8.263, 4.293, -8.952], [-4.113, 5.853, -7.31], [-6.224, 7.265, -7.408], [-8.344, 5.975, -7.18], [-0.056, 5.896, -7.231], [-8.325, 11.953, -7.232], [-10.37, 7.392, -7.36], [-2.087, 7.29, -7.284], [-2.138, 1.344, -7.166], [-8.308, 4.557, -5.193], [-6.231, 8.88, -5.193], [-4.154, 4.557, -5.193], [-6.231, 2.96, -5.193], [-8.308, 10.478, -5.193], [-10.385, 8.88, -5.193], [0.0, 4.557, -5.193], [-2.077, 2.96, -5.193], [-8.308, 5.92, -3.116], [-6.231, 7.283, -3.116], [-4.154, 5.92, -3.116], [-2.077, 7.283, -3.116], [-12.462, 5.92, -3.116], [-10.385, 7.283, -3.116], [0.0, 5.92, -3.116], [-2.077, 1.363, -3.116], [-8.308, 4.557, -1.038], [-6.231, 8.88, -1.038], [-4.154, 4.557, -1.038], [-6.231, 2.96, -1.038], [-8.308, 10.478, -1.038], [-10.385, 8.88, -1.038], [0.0, 4.557, -1.038], [-2.077, 2.96, -1.038], [-8.308, 5.92, 1.038], [-6.231, 7.283, 1.038], [-4.154, 5.92, 1.038], [-2.077, 7.283, 1.038], [-12.462, 5.92, 1.038], [-10.385, 7.283, 1.038], [0.0, 5.92, 1.038], [-2.077, 1.363, 1.038], [-8.308, 4.557, 3.116], [-6.231, 8.88, 3.116], [-4.154, 4.557, 3.116], [-2.077, 8.88, 3.116], [-8.308, 10.478, 3.116], [-10.385, 8.88, 3.116], [0.0, 4.557, 3.116], [-2.077, 2.96, 3.116], [-8.308, 5.92, 5.193], [-6.231, 7.283, 5.193], [-4.154, 5.92, 5.193], [-2.077, 7.283, 5.193], [-12.462, 5.92, 5.193], [-10.385, 7.283, 5.193], [0.0, 5.92, 5.193], [-2.077, 1.363, 5.193], [-8.289, 10.425, 7.127], [-0.025, 4.562, 7.267], [-4.136, 4.525, 7.282], [-8.321, 4.57, 7.278], [-10.4, 8.901, 7.256], [-6.217, 8.831, 7.287], [-2.108, 8.869, 7.337], [-2.031, 2.874, 7.366], [-4.174, 6.336, 8.94], [-8.164, 11.678, 9.22], [-8.337, 5.98, 9.331], [-0.06, 5.839, 9.383], [-10.392, 7.357, 9.356], [2.142, 7.077, 9.399], [-6.287, 7.398, 9.539], [-2.069, 7.378, 9.569], [-7.035, 9.822, 10.791], [-8.453, 4.624, 11.417], [-0.028, 4.659, 11.542], [-1.592, 2.483, 11.641], [-10.528, 8.745, 11.65], [-2.133, 8.871, 11.972], [-11.912, 6.423, 12.734], [-8.113, 8.62, 13.023], [-8.108, 6.213, 13.39], [-5.982, 10.299, 13.683], [-0.818, 5.898, 13.794], [-2.8, 2.919, 14.024], [-5.937, 5.544, 14.508], [-3.966, 8.588, 14.544], [1.153, 4.234, 14.635], [-0.807, 1.299, 14.647], [-1.275, 8.648, 14.847], [-10.581, 7.402, 14.941], [-3.368, 5.658, 14.989], [-8.749, 10.366, 15.016], [-8.118, 5.108, 16.044], [-6.066, 8.037, 16.045], [1.149, 6.659, 16.046], [-0.939, 3.708, 16.104], [-6.589, 10.933, 16.348], [-1.412, 6.458, 16.508], [-8.636, 7.99, 16.5], [-3.556, 3.487, 16.584], [-3.354, 8.076, 17.271], [-0.235, 0.732, 17.283], [-5.437, 5.154, 17.292], [1.84, 3.682, 17.335], [-5.303, 9.753, 18.108], [-7.388, 6.798, 18.165], [-2.196, 2.361, 18.18], [-0.122, 5.346, 18.185], [-2.717, 5.169, 18.548], [-7.897, 9.642, 18.5], [-0.65, 8.127, 18.57], [-9.977, 6.666, 18.485], [-0.116, 2.974, 19.621], [-5.312, 7.404, 19.606], [1.963, 5.931, 19.624], [-7.386, 4.44, 19.603], [-2.732, 7.533, 19.99], [-12.056, 6.083, 19.973], [-4.798, 4.584, 19.996], [-9.977, 9.028, 19.981], [-0.762, 5.894, 20.858], [-5.957, 10.336, 20.816], [-2.838, 2.939, 20.859], [-8.028, 7.379, 20.839], [1.2, 4.25, 21.717], [-4.0, 8.696, 21.7], [-0.875, 1.294, 21.712], [-6.075, 5.732, 21.704], [-3.481, 5.869, 22.086], [-8.668, 10.322, 22.065], [-1.404, 8.833, 22.075], [-10.746, 7.358, 22.07], [-0.884, 3.653, 23.184], [-6.077, 8.096, 23.167], [1.205, 6.616, 23.182], [-8.158, 5.142, 23.16], [-1.392, 6.473, 23.526], [-6.596, 10.919, 23.522], [-3.478, 3.508, 23.538], [-8.672, 7.96, 23.53], [1.845, 3.691, 24.392], [-3.35, 8.134, 24.374], [-0.245, 0.723, 24.389], [-5.443, 5.155, 24.388], [-0.113, 5.331, 25.25], [-5.319, 9.789, 25.238], [-2.203, 2.38, 25.286], [-7.408, 6.812, 25.253], [-2.716, 5.197, 25.616], [-7.907, 9.639, 25.627], [-0.63, 8.142, 25.632], [-10.0, 6.679, 25.638], [-0.11, 2.976, 26.708], [-5.304, 7.436, 26.662], [1.942, 5.942, 26.757], [-7.408, 4.432, 26.716]]}}], "notes_on_the_results": {"notes": ["at electron barriers under 0.17 eV the Fermi level is inside r²SCAN's own conduction band, whose electrons may hold the barrier up", "in 1 of its 2 cells the two crystals have mixed, so the interface isn't abrupt: the barrier there is that of the mixed layer found, and not of the contact's own crystal and face, and the interface energy includes the heat of that reaction, as far as this thin cell and short search let it go", "the search could add or remove atoms at the chemical potentials given, as if from a reservoir, and the interface energy includes what that gained; had the two crystals been their only source, with pure elements left over or the alloy's proportions shifted, the same cells would give 1.39 J/m², or less if those elements reacted in turn", "the calculated gap is 0.2 to 0.4 eV narrower than the measured one"]}, "run_times": ["structure search with the learned potential PET-MAD, 2 runs (115 to 193 atoms): 730 to 1,213 s each on 16 vCPUs (AMD EPYC).", "r²SCAN relaxation in our DFT code (115 atoms): 206 s on 16 vCPUs (Intel Xeon).", "r²SCAN single point in our DFT code (115 atoms): 1,364 s on 16 vCPUs (Intel Xeon).", "r²SCAN relaxation in our DFT code (193 atoms): 311 s on 60 vCPUs (Intel Xeon).", "r²SCAN single point in our DFT code (193 atoms): 221 s on 60 vCPUs (Intel Xeon)."]}